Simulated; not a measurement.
{"formula": "Rh6BSb2", "space_group": "C2/m", "property": "Mössbauer parameters", "of": {"nucleus": "121Sb"}, "method": {"name": "r²SCAN", "program": "dft", "known_error": "In our tests its isomer shifts missed 16 measured ones by 0.5 mm/s on average, and its quadrupole couplings missed 83 measured ones of various elements, three of them Sb's, by 10% in the median."}, "notes": ["The parameters are for atoms at rest. Velocities are for the γ ray of 37.13 keV. The coupling is eQVzz, for the ground level's tabulated quadrupole moment Q of −543 mb (Stone, IAEA, INDC(NDS)-0833, 2021).", "The isomer shift is against InSb, from the density at the nucleus by a straight line that is fitted to the measured shifts of 16 sites. In our tests that line put InSb itself at +0.47 mm/s, and not at zero. How well it ranks similar crystals hasn't been tested.", "Spin–orbit coupling is left out, which can move the gradients at and beside Sb. In our tests it moved some heavy elements' by next to nothing, and Bi's in Bi₂Se₃ by over half."], "structure": {"cell": {"a": 9.858, "b": 5.684, "c": 5.687, "beta": 125.01}, "sites": [["Rh", "4i", 0.2541, 0, 0.1997], ["Rh", "8j", 0.0255, 0.2551, 0.2806], ["B", "2a", 0, 0, 0], ["Sb", "4i", 0.2492, 0, 0.7401]], "relaxed_in": "r²SCAN", "starting_structure": "a calculated one from the Alexandria database"}, "values": {"sites": {"Sb": {"isomer_shift_mm_per_s": 1.88, "quadrupole_coupling_mm_per_s": 2.66, "Vzz_1e21_V_per_m2": -6.07, "asymmetry": 0.21, "Vzz_axis": "along c (towards a neighbouring Rh)"}}}, "ground_state": {"method": "r²SCAN", "program": "dft", "energy_above_hull_meV_per_atom": 0, "magnetic_order": "none"}, "notes_on_the_results": {"notes": ["By Löwdin's projections, Sb's valence shell holds 1.53 s and 3.07 p electrons, of which the p orbital along the axis of Vzz holds 1.04 electrons, and the two across it 1.02 each on average. These counts move charge from anions to cations, so they compare only between sites with like neighbours, and to about 0.03 electron. In our tests an imbalance of under 0.2 electron followed the gradient poorly. In a few test crystals an s electron was worth about −19 mm/s of shift, and a p electron +1."]}, "run_times": {"this_property": ["r²SCAN single point with electric field gradients, 2 runs (9 atoms): 18 s (11×11×11 k-mesh) and 45 s (2,800 k-points) on 16 vCPUs (AMD EPYC).", "r²SCAN single point (9 atoms, 700 k-points): 13 s on 16 vCPUs (AMD EPYC).", "Together these used 20 vCPU-minutes."]}}